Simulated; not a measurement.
{"formula": "ScN", "space_group": "Fm-3m", "property": "effective masses", "method": {"name": "r²SCAN without spin–orbit coupling or phonons, as the bare bands' conductivity masses, averaged over each edge's carriers at 300 K", "program": "The DFT code and BoltzTraP2 26.3.1"}, "notes": ["The distance to the next band is the least at one k-point, among the states within 0.1 eV of the edge."], "caution": "Some of these results are doubtful; see the notes after them.", "values": {"electron_mass_mₑ": 0.25, "electron_density_of_states_mass_mₑ": 0.74, "effective_density_of_conduction_states_at_300_K_per_cm3": 1.6e+19, "conduction_bottom_at": "X", "distance_to_the_next_conduction_band_eV": 4.65, "hole_mass_mₑ": 0.42, "hole_density_of_states_mass_mₑ": 0.98, "effective_density_of_valence_states_at_300_K_per_cm3": 2.4e+19, "valence_top_at": "Γ", "distance_to_the_next_valence_band_eV": 0.0}, "structure": {"cell": {"a": 4.498}, "sites": [["Sc", "4a", 0, 0, 0], ["N", "4b", 0.5, 0.5, 0.5]], "relaxed_in": "r²SCAN", "starting_structure": "a measured one from the Crystallography Open Database"}, "ground_state": {"method": "r²SCAN", "program": "dft", "energy_above_hull_meV_per_atom": 0, "magnetic_order": "none"}, "notes_on_the_results": {"notes": ["Three bands meet at the valence top.", "The gap of these bands, 0.33 eV, is well under HSE06's with spin–orbit coupling, 0.91, so a light band's mass is probably too light.", "The remaining notes are on the crystal's structure and ground state.", "In r²SCAN, a gap as narrow as this crystal's is often half the real one, or less."], "on_the_method": {"known_error": "These bands' gap is far from HSE06's, which our tests don't cover, and a light band's mass can then be off by a factor of two or more."}}, "run_times": {"this_property": ["r²SCAN single point with band energies, 6 runs (2 atoms, 10×10×10 k-mesh): from 2 s (bands at 84 k-points) to 3 s (bands at 320 k-points) on 4 vCPUs, summing to 14 s.", "BoltzTraP2, band interpolation and Boltzmann transport (2 atoms, 4 bands, 469 irreducible k-points): 70 s on 4 vCPUs (AMD EPYC).", "Together these used 5.6 vCPU-minutes."]}}